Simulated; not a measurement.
{"formula": "V2Co2Pd", "space_group": "P4/mbm", "property": "electric field gradients and quadrupole couplings", "method": {"name": "r²SCAN", "program": "our DFT code", "known_error": "In our tests on 74 crystals, none a known magnet or with a U, 83 quadrupole couplings lay typically 10% from the measured ones, but small ones can be far off, and in four salts with nearly degenerate d orbitals Fe's Mössbauer splittings were mostly 1.6 to 3 times too large."}, "notes": ["The gradients are for atoms at rest. Vzz is the tensor's principal value of largest size. A coupling is the size of eQVzz/h, for the isotope's tabulated quadrupole moment Q (Stone, IAEA, INDC(NDS)-0833, 2021).", "The gradient at Pd is what is left of large parts that cancel. In our repeats of gradients over 0.3 × 10²¹ V/m² that passed our other checks, our DFT code's and VASP's sizes differed by over a quarter at 3 of 36 sites of Pd and 12 of 55 of Pt.", "The gradients are those of the magnetic state, whose order, uneven filling of the orbitals or slight distortion can give a site a gradient or an asymmetry that the structure's symmetry forbids. Where it makes a site's atoms differ, the largest is given. An NQR line leaves out the hyperfine field of that order, which would split it.", "The remaining notes are on the crystal's structure and ground state.", "r²SCAN puts the magnetic metals Cr, Fe and Co too low in energy beside many of their compounds, so one that has been made can seem unstable, most of all where that element is among its competing phases.", "r²SCAN can give a metal moments that are too large, or that the real one lacks, and can choose the wrong order."], "caution": "Some of these results are doubtful; see the notes after them.", "values": {"sites": {"V": {"Vzz_1e21_V_per_m2": 2.49, "asymmetry": 0.67, "Vzz_axis": "at right angles to c", "isotope": "51V", "quadrupole_coupling_size_MHz": 3.13, "highest_NQR_line_MHz": 0.638}, "Co": {"Vzz_1e21_V_per_m2": 4.27, "asymmetry": 0.42, "isotope": "59Co", "quadrupole_coupling_size_MHz": 43.3, "highest_NQR_line_MHz": 9.12}, "Pd": {"Vzz_1e21_V_per_m2": 1.0, "asymmetry": 0.0, "isotope": "105Pd", "quadrupole_coupling_size_MHz": 16.0, "highest_NQR_line_MHz": 4.8}}}, "structure": {"cell": {"a": 6.694, "c": 2.738}, "sites": [["V", "4g", 0.1675, 0.6675, 0], ["Co", "4h", 0.3686, 0.8686, 0.5], ["Pd", "2b", 0, 0, 0.5]], "relaxed_in": "r²SCAN", "starting_structure": "a calculated one from the Alexandria database"}, "ground_state": {"method": "r²SCAN", "program": "our DFT code", "energy_above_hull_meV_per_atom": 91, "magnetic_order": "antiferromagnetic"}, "notes_on_the_results": {"notes": ["By Löwdin's projections, V's d orbitals hold 3.97 electrons, and dxy + dx²−y² − (dxz + dyz)/2 − dz² is +0.09, with z along the axis of Vzz. These counts move charge from anions to cations, so they compare only between sites with like neighbours, and to about 0.03 electron. A positive imbalance makes Vzz more positive, but uneven p orbitals, which aren't counted, often outweigh it.", "At Co and Pd, a coarser mesh of k-points may change the gradient by up to a quarter, or by 0.04 × 10²¹ V/m² where it is small."]}, "run_times": {"this_property": ["Our DFT code, r²SCAN single point with electric field gradients, 2 runs (10 atoms, spin-polarised): 1.9 min (1,470 k-points) and 3.1 min (3,024 k-points) on 16 vCPUs (AMD EPYC).", "Our DFT code, r²SCAN single point (10 atoms, 704 k-points, spin-polarised): 76 s on 16 vCPUs (AMD EPYC).", "Together these used 1.7 vCPU-hours."]}}